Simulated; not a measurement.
{"formula": "K5PaS5", "space_group": "C2/m", "property": "refractive index and optical absorption", "method": {"name": "r²SCAN+rVV10 by independent particles, moved to HSE06's gap, without excitons, local fields, phonons or spin–orbit coupling", "program": "dft", "known_error": "In our tests on 54 crystals with direct gaps over 1.2 eV, it missed the refractive index measured below the gap by 3% on average, while Abbe numbers were about a quarter too high, and absorption near the edge was often only half the measured."}, "notes": ["If p, d or f levels of Pa form a band edge, spin–orbit coupling mixes them, which can brighten a weak or forbidden transition, though not one that parity forbids, and can shrink the spread between polarisations. r²SCAN+rVV10 misplaces the f levels of Pa, so the transitions from or to them are unreliable.", "The onsets share the error of HSE06's gap. In our three tests on gaps that end in an empty f level, HSE06 without spin–orbit coupling lay 0 to 1.1 eV above the measured optical gap.", "Coordinates of k are in the reciprocal axes of the conventional cell.", "The remaining notes are on the crystal's structure and ground state.", "Few compounds of Pa have been made, so a missing competing phase is likelier than usual.", "The gap in r²SCAN+rVV10 is typically 20 to 30% too narrow, by our tests.", "With spin–orbit coupling a gap in r²SCAN+rVV10 is usually too narrow, so it needn't be nearer the real one than the gap without."], "caution": "Some of these results are doubtful; see the notes after them.", "structure": {"cell": {"a": 14.383, "b": 5.861, "c": 8.523, "beta": 109.24}, "sites": [["K", "2a", 0, 0, 0], ["K", "4i", 0.3027, 0, 0.1834], ["K", "4i", 0.3243, 0, 0.6538], ["Pa", "2c", 0, 0, 0.5], ["S", "2d", 0, 0.5, 0.5], ["S", "4i", 0.133, 0, 0.3533], ["S", "4i", 0.1408, 0, 0.7934]], "relaxed_in": "r²SCAN+rVV10", "starting_structure": "a calculated one from the Alexandria database"}, "values": {"refractive_index_at_long_wavelengths": 1.97, "electronic_permittivity": 3.88, "refractive_index_at_589_nm": 2.08, "refractive_index_at_589_nm_by_polarisation": {"along a": 2.06, "perpendicular to the ab plane": 2.08, "along b": 2.1}, "birefringence_at_long_wavelengths": 0.015, "birefringence_at_589_nm": 0.041, "abbe_number": 10, "onset_of_direct_absorption_at_1_per_μm_eV": 3.24, "onset_above_band_gap_eV": 0.05, "onset_of_direct_absorption_at_10_per_μm_eV": 3.27, "direct_absorption_at_589_nm_per_μm": 0, "efficiency_of_an_ideal_solar_cell_0.5_μm_thick_by_direct_absorption_percent": 2.6}, "ground_state": {"method": "r²SCAN+rVV10", "program": "dft", "energy_above_hull_meV_per_atom": 40, "magnetic_order": "none"}, "notes_on_the_results": {"notes": ["Every transition is moved up by 0.99 eV, which makes the least direct gap 3.19 eV, as in HSE06. That is also its band gap.", "The transition across r²SCAN+rVV10's least direct gap, at the zone-boundary point k = (0.5, 0.5, 0), is forbidden or nearly so: its Kane energy 2|p|²/m is under 0.01 eV. The first transition at that point whose mean Kane energy is 1 eV or more lies 2.55 eV higher. But absorption is strong just above that gap, so the transition across the least direct gap doesn't describe the edge.", "Some polarisation reaches 1 per μm at 3.22 eV, and at 3.33 eV all of them do, a spread of 0.11 eV. The first polarisation lies along b and the last at 7° from c, 90° apart.", "Up to 10 eV, the mean ε₂, smoothed by 0.1 eV, has 5 peaks, of which the lowest in energy and the most prominent are 2.9 at 3.5 eV, 2.3 at 4.5 eV, 6.0 at 5.8 eV and 3.4 at 9.3 eV.", "Sunlight (AM1.5G) offers 1.1 mA/cm² above the band gap of 3.19 eV, of which a film 500 nm thick on a mirror, with no reflection at its front, absorbs 1.0. With only the radiative loss of a perfect absorber with that gap, a film's efficiency would be 2.6%.", "Spin–orbit coupling, which is left out, narrows the least direct gap by 0.24 eV, and may move the onsets by as much."]}, "run_times": {"this_property": ["HSE06 single point with band energies (11 atoms, 36 k-points, bands at 4 k-points): 1.8 min on 16 vCPUs (Intel Xeon).", "r²SCAN+rVV10 single point with independent-particle optics (11 atoms, 50 k-points, 116 bands, k·p interpolation between the k-points): 35 s on 4 vCPUs (AMD EPYC).", "r²SCAN+rVV10 single point with independent-particle optics (11 atoms, 50 k-points, 1 k-point for the optics, 34 empty bands): 25 s on 4 vCPUs (AMD EPYC).", "Together these used 32 vCPU-minutes."]}}